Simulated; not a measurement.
{"formula": "SrAg9Al2", "space_group": "I4_1/amd", "property": "Bader charges", "method": {"name": "r²SCAN, with Bader's analysis of the density", "program": "our DFT code", "known_error": "In our tests on over 100 crystals, our DFT code's and VASP's mean charges of an element differed by 0.01 e in the median, and by about 0.3 e at most, in perchlorates, where our DFT code's match a calculation with all the electrons."}, "notes": ["Sites are numbered by element in the order of the structure's list, and are given only where an element's atoms differ by 0.05 e or more.", "A Bader charge is not an oxidation state: in a salt it's usually smaller, and in an alloy it also counts how the atoms share the space.", "Our own script averages the atoms' charges, and gives any maximum of the density on a bond between two like atoms of a non-metal or metalloid to those atoms.", "Electrons between the atoms, as in an electride, count as an atom's unless the density has a maximum there."], "structure": {"origin_choice": 2, "cell": {"a": 11.254, "c": 7.243}, "sites": [["Sr", "4a", 0, 0.75, 0.125], ["Ag", "4b", 0, 0.25, 0.375], ["Ag", "32i", 0.1221, 0.0461, 0.1869], ["Al", "8d", 0, 0, 0.5]], "relaxed_in": "r²SCAN", "starting_structure": "a calculated one from the Alexandria database"}, "values": {"mean_charges_e": {"Sr": 1.46, "Ag": -0.41, "Al": 1.12}, "charges_of_unlike_sites_e": {"Ag1": -0.28, "Ag2": -0.43}, "mean_basin_volumes_Å3": {"Sr": 20.0, "Ag": 20.7, "Al": 11.6}}, "ground_state": {"method": "r²SCAN", "program": "our DFT code", "energy_above_hull_meV_per_atom": 19, "magnetic_order": "none"}, "run_times": {"this_property": ["Our DFT code, r²SCAN single point with Bader charges (24 atoms, 256 k-points): 40 s on 16 vCPUs (Intel Xeon)."]}}